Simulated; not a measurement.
{"formula": "Ba2YMgTe5", "space_group": "Cmc2_1", "property": "orbital make-up of the electronic states", "method": {"name": "r²SCAN+rVV10, with Löwdin's projections of the states", "program": "our DFT code", "known_error": "In our tests on 61 crystals, our DFT code and VASP agreed within 0.05 eV on a centre and 1 point on a share nine times in ten, but another choice of orbitals often changes a share by 10 to 60% of itself, and typically moves a centre by 0.1 eV, or by 0.3 for an early metal's d and 0.7 for a metal's p."}, "notes": ["Our DFT code projects the states on free atoms' orbitals, made orthogonal by Löwdin's method, and our own script averages over energy, so counts and shares are approximate.", "A shell's centre is the mean energy of the middle 80% of its filled states, over all its element's atoms, and its marks are the means around their 10% and 90% points. Its count includes its share of the bonds, so a formally empty shell has one too.", "Energies are from the Fermi level, and states are counted down to −17 eV. A shell may have gaps between its marks, so its centre is a mean and needn't be a level. Weight in a distant band can pull a mark far out, and the centre too.", "Densities of states are of both spins, and are converged to about 5%, except beside narrow peaks and in dips. Those at the Fermi level are averaged over about 0.1 eV, so beside a steep edge they take in its tail.", "The rest of the states lies in shells that aren't named, such as most elements' outer s, or in no orbital, as between the atoms. Most metals' empty p shells aren't projected on, so their neighbours' counts and shares take in part of that weight.", "The empty d shell of Ba is projected on for the shares, and not for the counts.", "The d shells of Ba and Y are wide enough to take in part of the neighbours' states, so their weight in the filled states and at the Fermi level can be too high.", "These states are calculated without spin–orbit coupling, which would split Ba 5p and Te 5p."], "caution": "The crystal's structure or ground state is in some doubt; see the notes after the results.", "values": {"filled_shells": {"Ba 5p": {"electrons_per_atom": 6.0, "centre_eV": -12.64, "lower_mark_eV": -12.8, "upper_mark_eV": -12.1}, "Y 4d": {"electrons_per_atom": 1.9, "centre_eV": null, "lower_mark_eV": null, "upper_mark_eV": -0.7}, "Te 5s": {"electrons_per_atom": 1.8, "centre_eV": -9.88, "lower_mark_eV": -10.6, "upper_mark_eV": -9.1}, "Te 5p": {"electrons_per_atom": 5.0, "centre_eV": -1.43, "lower_mark_eV": -2.8, "upper_mark_eV": -0.3}}, "states_at_the_fermi_level_per_eV_per_atom": 0.61, "mean_states_per_eV_per_atom_in_ranges_from_the_fermi_level": {"−1.5 to 0 eV": 1.16, "−0.3 to 0 eV": 0.86, "0 to 0.3 eV": 0.35, "0 to 1.5 eV": 0.074}, "shares_at_the_fermi_level_percent": {"Te 5p": 91, "Ba 5d": 4, "Y 4d": 2, "the rest": 3}, "states_at_the_fermi_level_per_eV_per_atom_of_its_element": {"Ba 5d": 0.098, "Y 4d": 0.093, "Te 5s": 0.005, "Te 5p": 1.0}}, "structure": {"cell": {"a": 4.625, "b": 19.814, "c": 13.955}, "sites": [["Ba", "4a", 0, 0.1135, 0], ["Ba", "4a", 0, 0.1283, 0.3717], ["Y", "4a", 0, 0.2069, 0.673], ["Mg", "4a", 0, 0.4435, 0.246], ["Te", "4a", 0, 0.0512, 0.6382], ["Te", "4a", 0, 0.2923, 0.027], ["Te", "4a", 0, 0.3078, 0.3229], ["Te", "4a", 0, 0.3589, 0.6823], ["Te", "4a", 0, 0.495, 0.9206]], "relaxed_in": "r²SCAN+rVV10", "starting_structure": "a calculated one from the Alexandria database"}, "ground_state": {"method": "r²SCAN+rVV10", "program": "our DFT code", "energy_above_hull_meV_per_atom": 74, "magnetic_order": "none"}, "notes_on_the_results": {"notes": ["Part of Y 4d lies far down, among the s bands, which pull its lower mark down to −8.7 eV, and can pull its centre too, which comes out at −2.24 eV, so neither is given as a value.", "Within 1.5 eV of the Fermi level the density of states, per eV and atom and averaged over about 0.1 eV, is highest (1.43) at −1.00 eV. It stays above half of that from −2.53 to −0.08 eV, which reaches beyond those 1.5 eV. Within 1.5 eV of the Fermi level it is lowest (0.000) at +1.05 eV.", "The remaining notes are on the crystal's structure and ground state.", "Spin–orbit coupling takes the ground state's density of states at the Fermi level from 0.61 to 0.45 per eV per atom. So large a change may come from a sharp peak, and is then unreliable."]}, "run_times": {"this_property": ["Our DFT code, r²SCAN+rVV10 single point with density of states, 2 runs (18 atoms, 192 k-points, 1,125-point k-mesh for the density of states): 6.7 to 8.3 min each on 16 vCPUs (Intel Xeon).", "Of these, the runs added for the analysis of the shells (methods run: r²SCAN+rVV10) used 1.8 vCPU-hours.", "Of these, the runs added for the analysis of the Fermi level (methods run: r²SCAN+rVV10) used 2.2 vCPU-hours.", "A calculation may also rest on runs that weren't added for it."]}}